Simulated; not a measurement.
{"formula": "C10H8Cl2N2O2", "space_group": "Cc", "property": "effective masses", "method": {"name": "r²SCAN+rVV10 without spin–orbit coupling or phonons, as the bare bands' conductivity masses, averaged over each edge's carriers at 300 K", "program": "The DFT code and BoltzTraP2 26.3.1"}, "notes": ["A carrier's mass is the harmonic mean over directions.", "The distance to the next band is the least at one k-point, among the states within 0.1 eV of the edge.", "A density-of-states mass gives the effective density of states at 300 K, and can lie under the conductivity mass where a band isn't parabolic.", "Coordinates of k are in the reciprocal axes of the conventional cell.", "The remaining notes are on the crystal's structure and ground state.", "In a crystal of molecules, the gap in r²SCAN+rVV10 was typically 35 to 45% narrower than by G₀W₀ in our tests."], "caution": "Some of these results are doubtful; see the notes after them.", "values": {"electron_mass_mₑ": 3.1, "electron_masses_by_direction_mₑ": {"at 16° from [10−1]": 1.8, "along b": 4.5, "at 16° from [101]": 5.2}, "electron_density_of_states_mass_mₑ": 3.1, "effective_density_of_conduction_states_at_300_K_per_cm3": 1.4e+20, "conduction_bottom_at": "Γ", "distance_to_the_next_conduction_band_eV": 0.1, "hole_mass_mₑ": 19, "hole_masses_by_direction_mₑ": {"along b": 11, "at 18° from a": 22, "at 18° from the normal to the ab plane": 42}, "hole_density_of_states_mass_mₑ": 13, "effective_density_of_valence_states_at_300_K_per_cm3": 1.2e+21, "valence_top_at": "zone-boundary point k = (1, 0, 0)", "distance_to_the_next_valence_band_eV": 0.0}, "structure": {"cell": {"a": 12.983, "b": 10.769, "c": 7.321, "beta": 103.54}, "sites": [["C", "4a", 0, 0.099, 0], ["C", "4a", 0.05, 0.1574, 0.8609], ["C", "4a", 0.092, 0.2494, 0.2313], ["C", "4a", 0.1021, 0.265, 0.8917], ["C", "4a", 0.1185, 0.3297, 0.0743], ["C", "4a", 0.2133, 0.2231, 0.301], ["C", "4a", 0.2361, 0.3376, 0.1908], ["C", "4a", 0.2529, 0.1052, 0.2388], ["C", "4a", 0.3209, 0.1039, 0.1276], ["C", "4a", 0.3605, 0.2177, 0.0551], ["H", "4a", 0.0356, 0.1123, 0.725], ["H", "4a", 0.0646, 0.305, 0.3346], ["H", "4a", 0.1314, 0.3103, 0.7816], ["H", "4a", 0.2266, 0.0196, 0.2919], ["H", "4a", 0.2462, 0.4211, 0.2775], ["H", "4a", 0.3528, 0.0177, 0.0883], ["H", "4a", 0.3555, 0.4054, 0.0603], ["H", "4a", 0.4789, 0.3846, 0.766], ["O", "4a", 0.4294, 0.2132, 0.9641], ["O", "4a", 0.4385, 0.4905, 0.4543], ["N", "4a", 0.0205, 0.1481, 0.1738], ["N", "4a", 0.3203, 0.3273, 0.0971], ["Cl", "4a", 0.0523, 0.4773, 0.0314], ["Cl", "4a", 0.2633, 0.2313, 0.5539]], "relaxed_in": "r²SCAN+rVV10", "starting_structure": "a measured one from the Crystallography Open Database"}, "ground_state": {"method": "r²SCAN+rVV10", "program": "dft", "energy_above_hull_meV_per_atom": 332, "magnetic_order": "none"}, "notes_on_the_results": {"notes": ["HSE06 puts the valence top at zone-boundary point k = (0.5, 0.5, 0), so the holes' masses may differ from these.", "The remaining notes are on the crystal's structure and ground state.", "Another structure of this formula, a measured one (COD 4508711) in space group Fdd2, made of separate C₅H₄ONCl molecules, lies 16 meV per atom below the crystal."], "on_the_method": {"known_error": "We have no test on crystals of molecules or on bands as narrow as its electrons' and holes', whose masses depend strongly on the functional, and whose real carriers often hop as small polarons."}}, "run_times": {"this_property": ["r²SCAN+rVV10 single point with band energies, 6 runs (48 atoms, 24 k-points): from 5 s (bands at 1 k-point) to 81 s (bands at 320 k-points) on 16 vCPUs, summing to 3.5 min.", "BoltzTraP2, band interpolation and Boltzmann transport (48 atoms, 11 bands, 261 irreducible k-points): 4 s on 4 vCPUs (AMD EPYC).", "Together these used 57 vCPU-minutes."]}}